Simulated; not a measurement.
{"formula": "TlMoCl6", "space_group": "R-3m", "property": "relaxed structure and formation energy", "method": {"name": "r²SCAN+U+rVV10 (U = 2.7 eV on Mo)", "program": "our DFT code", "known_error": "On oxides and halides with a U in our tests, it missed measured formation enthalpies by 0.03 eV per atom and volumes by 2% on average. Its competing phases and elements may have used any of our builds. Put on one zero, their energies agreed within 0.13 meV per atom in nine of ten, but about one magnetic run in fifty ended in another state."}, "notes": ["A learned potential took the relaxation's first steps, and DFT finished it. No distortion of lower symmetry was looked for, except any that an order of spins or orbitals brings, so the crystal may be unstable against one.", "The values with spin–orbit coupling rest on a further run, with no atom moved and the spins started along c. All the others leave it out. In our tests on six compounds, our DFT code and VASP differed by 0.01 eV per atom on average in the coupling's effect on the formation energy.", "The hull is built from a list of measured and predicted phases of these elements, in the same method. Most of those were relaxed by a learned potential and then loosely by DFT, which in a few left the potential's cell as it was.", "The energies of the metals with a U, and of O₂, F₂ and Cl₂, each have a shift that is fitted to measured formation enthalpies.", "The formation energy is relative to hcp Tl, Mo's fitted energy and Cl₂'s fitted energy.", "r²SCAN+U+rVV10 can choose the wrong magnetic order, or give one to a crystal that really has none."], "caution": "Some of these results are doubtful; see the notes after them.", "values": {"formation_energy_eV_per_atom": -0.981, "energy_above_hull_meV_per_atom": 113, "band_gap_eV": 0.65, "gap_is_direct": false, "least_direct_gap_eV": 0.8, "density_g_per_cm3": 4.06, "volume_Å3_per_atom": 26.25, "magnetic_order": "ferromagnetic", "kind_of_order_is_decided_in_this_method": false, "net_moment_μB_per_formula_unit": 1.0, "formation_energy_with_spin_orbit_eV_per_atom": -0.956, "band_gap_with_spin_orbit_eV": 0.63, "dimensions_of_bonding": 3, "is_polar": false, "nearest_neighbours_Å": {"Mo–Cl": 2.34, "Tl–Cl": 3.43}, "neighbours": {"Tl": "12 Cl (6 at 3.43 and 6 at 3.46 Å)", "Mo": "6 Cl at 2.34 Å [MoCl₆ octahedron]", "Cl": "1 Mo at 2.34 Å and 2 Tl at 3.43 and 3.46 Å"}, "lowest_mixture_of_other_formulas": [{"formula": "MoCl3", "space_group": "C2/m", "share_of_atoms": 0.5, "formation_energy_eV_per_atom": -1.308, "structure_is_from": "the Materials Project"}, {"formula": "TlCl3", "space_group": "C2/m", "share_of_atoms": 0.5, "formation_energy_eV_per_atom": -0.855, "structure_is_from": "the Materials Project"}], "energy_above_that_mixture_meV_per_atom": 101}, "structure": {"cell": {"a": 9.298, "c": 8.413}, "sites": [["Tl", "3a", 0, 0, 0], ["Mo", "3b", 0, 0, 0.5], ["Cl", "18h", 0.1184, 0.8816, 0.6605]], "relaxed_in": "r²SCAN+U+rVV10 (U = 2.7 eV on Mo)", "before_relaxation": {"source": "a calculated one, made by putting other elements into a structure from the Materials Project or the Crystallography Open Database and relaxing it with the learned potential PET-OMat", "space_group": "R-3m", "cell": {"a": 10.09, "c": 8.292}, "sites": [["Tl", "3a", 0, 0, 0], ["Mo", "3b", 0, 0, 0.5], ["Cl", "18h", 0.1088, 0.8912, 0.6646]]}}, "notes_on_the_results": {"notes": ["Through its 12 Cl, Tl shares faces with 2 Mo, edges with 6 Tl, and corners with 6 Mo. Through its 6 Cl, Mo shares faces with 2 Tl, and corners with 6 Tl.", "The crystal's strongest bonds, judged by their lengths, formed chains before its relaxation, and now form a three-dimensional network. A bond that joins them, Tl–Cl, has shortened from 3.92 to 3.46 Å.", "The crystal lies 113 meV per atom above another structure of this formula, one from our own calculations in space group R3. That structure has a formation energy of −1.094 eV per atom and 26.2 Å³ per atom, and is listed with 8 atoms in its primitive cell. On its own mesh of k-points, that structure's gap is 1.9 eV in r²SCAN+U+rVV10 (a full calculation may find another magnetic order, and a gap that differs by about 1 eV).", "The magnetic order is undecided, since the lowest states are too close to rank with confidence.", "The gap depends on the order: in r²SCAN+U+rVV10 and on the same k-points, another state, with opposed spins and no net moment, has a gap that is 0.21 eV wider.", "Occupations of the d shells' natural orbitals, out of 1 for each spin, with U = 2.7 eV on Mo: Mo, majority 0.98, 0.48 × 2, 0.38 × 2 and minority 0.45 × 2, 0.29 × 2, 0.21.", "The electrons with a U may settle in several states, and this is the lowest that a search found in this cell.", "The band gap is indirect, from a point near k = (0, 0, 0.92) to the zone-boundary point k = (0.5, 0, 0.5). Both edges of the gap belong to the majority spin. The least direct gap within one spin lies at a point near k = (0.01, 0.18, 0.84). Here k is in the reciprocal axes of the conventional cell.", "The gap in r²SCAN+U+rVV10 may be too narrow, but a U on Mo or W can also open a gap in a crystal that is really a metal."]}, "run_times": {"relaxation_and_ground_state": ["Our DFT code, r²SCAN+U+rVV10 single point, 12 runs: from 11 s (8 atoms, 54 k-points, spin-polarised) to 25 s (8 atoms, 6×6×6 k-mesh, spin-polarised) on 4 vCPUs (Intel Xeon), summing to 3.3 min.", "Our DFT code, r²SCAN+U+rVV10 single point, 5 runs (spin-polarised, light settings): from 11 s (16 atoms, 4×4×4 k-mesh) to 26 s (32 atoms, 32 k-points) on 16 vCPUs (Intel Xeon), summing to 82 s.", "Our DFT code, r²SCAN+U+rVV10 search for the lowest filling of the orbitals, 2 runs (8 atoms, 3×3×3 k-mesh, spin-polarised, light settings): 15 s to 2.2 min each on 4 vCPUs (Intel Xeon).", "Our DFT code, r²SCAN+U+rVV10 relaxation, 5 runs (spin-polarised): from 4 s (8 atoms, 176 k-points, 2 steps) to 4.1 min (32 atoms, 64 k-points, 5 steps) on 16 vCPUs, summing to 5.5 min.", "Our DFT code, r²SCAN+U+rVV10 single point with band energies, 4 runs (8 atoms, 256 k-points, spin-polarised): from 13 s (bands at 51 k-points) to 30 s (bands at 22 k-points) on 16 vCPUs (Intel Xeon), summing to 76 s.", "Our DFT code, r²SCAN+U+rVV10 single point with band energies (8 atoms, 4×4×4 k-mesh, bands at 15 k-points, spin-polarised): 22 s on 4 vCPUs (Intel Xeon).", "Our DFT code, r²SCAN+U+rVV10+SOC single point with band energies (8 atoms, 4×4×4 k-mesh, bands at 15 k-points): 16 s on 16 vCPUs (Intel Xeon).", "Together these used 2.6 vCPU-hours."]}}